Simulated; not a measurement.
{"material": "amorphous Si₆₀Al₁₈Zr₁₃Mg₉ oxide", "family": "silicate glasses and oxynitrides", "design": {"base": "Si", "second": "Al", "second_percent": 18, "third": "Zr", "third_percent": 13, "fourth": "Mg", "fourth_percent": 9, "nitrogen": 0}, "nominal_atomic_percent": {"Al": 6.38, "Mg": 3.19, "O": 64.54, "Si": 21.28, "Zr": 4.61}, "method": "One cell of this glass, which learned potentials quenched from the melt and DFT then relaxed. One cell's values scatter about the glass's. Springs kept the hot anions from pairing. So fast a quench leaves more disorder than a real glass has, and the composition may really crystallise or unmix. VASP then calculated the cells in r²SCAN+rVV10 at one k-point, without spin. A cell counts as relaxed if no force is over 0.15 eV/Å. A learned potential proposes how the ions follow a strain or a field, and directions in which it slides are pinned. That can leave one cell's modulus a fifth too high. The moduli are Voigt's averages, an upper bound. Neighbours are counted within 1.32 times the cation's usual distance to its three nearest anions, and their means are over the cations. The mean bond length averages each kind of bond's median. The formation energy is from the elements' crystals and molecules, whose runs had their own cutoff and k-meshes, with no correction. The electrons' responses are plain r²SCAN's. The spectrum is of independent electrons on a finer mesh, with the empty bands raised by HSE06's shift. Tauc's line is fitted where α is 30,000 to 200,000 per cm, and no gap is given where it ends well below the cells' lowest transitions. The index is at 633 nm, from ε∞ in a finite field, with that spectrum's dispersion.", "check_against_measurements": {"summary": "Against measurements on dense films and bulk glasses of oxides and oxynitrides, this method's mean error, and its root-mean-square error in a change, were: density 1% low and 5% (45 cases); Young's modulus 18% low and 21% (29 cases); index 1% high and 3% (34 cases); dielectric constant κ 3% low and 37% (76 cases); Tauc gap 13% low and 23% (31 cases, and 1 with no value). Over amorphous materials of all sorts, they were 1% high and 2% for 50 bond lengths, and 1% high and 13% for 53 coordination numbers. No formation energy or thermal conductivity was compared.", "properties": {"density": {"bar": "met", "least_change_taken_as_resolved": "12%"}, "Young's modulus": {"bar": "missed, with an error in a change of 21% (23% among films), against a bar of 11% and 64% for predicting no change", "least_change_taken_as_resolved": "26%"}, "refractive index": {"bar": "missed, with an error in a change of 4.1% among films, against a bar of 3.5% and 19% for predicting no change", "least_change_taken_as_resolved": "7%"}, "dielectric constant κ": {"bar": "missed, with an error in a change of 37% (45% among films), against a bar of 15% and 90% for predicting no change", "least_change_taken_as_resolved": "45%"}, "Tauc gap": {"bar": "missed, with an error in a change of 23%, against a bar of 9% and 39% for predicting no change", "least_change_taken_as_resolved": "26%"}, "mean bond length": {"bar": "missed, with an error in a change of 2.7% among films, against a bar of 2% and 22% for predicting no change", "least_change_taken_as_resolved": "4%"}, "mean coordination number": {"bar": "missed, with an error in a change of 13% (15% among films), against a bar of 10% and 69% for predicting no change", "least_change_taken_as_resolved": "17%"}}}, "atoms_in_the_cell": {"Al": 6, "Mg": 4, "O": 63, "Si": 21, "Zr": 4}, "density_g_per_cm3": 2.919, "youngs_modulus_gpa": 96.312, "mean_coordination": 4.343, "mean_bond_length_angstrom": 1.784, "formation_energy_ev_per_atom": -3.065, "static_dielectric_constant": 6.621, "refractive_index": 1.624, "tauc_gap_ev": 5.776, "bulk_modulus_gpa": 72.509, "shear_modulus_gpa": 37.662, "electronic_dielectric_constant": 2.595, "hse06_gap_between_levels_at_gamma_ev": 5.906, "failures": [], "structure_from_the_learned_potential": {"cubic_cell_side_angstrom": 10.821, "positions_angstrom": {"Al": [[5.72, 0.315, 8.485], [7.287, 8.787, 9.979], [0.373, 7.558, 6.943], [6.864, 2.477, 1.6], [5.919, 8.29, 7.406], [5.87, 5.25, 6.25]], "Mg": [[10.4, 1.012, 2.372], [9.745, 3.214, 10.32], [8.427, 6.187, 8.2], [6.46, 1.825, 5.566]], "O": [[6.485, 6.559, 7.315], [0.537, 4.306, 9.686], [9.443, 5.275, 5.621], [1.938, 4.986, 1.657], [1.363, 2.598, 2.537], [2.398, 5.175, 8.281], [8.168, 9.33, 4.298], [8.364, 4.925, 9.606], [8.238, 10.086, 10.723], [0.574, 4.234, 6.779], [4.429, 1.935, 5.015], [4.263, 8.86, 6.903], [10.257, 0.391, 4.297], [7.989, 1.131, 1.918], [4.86, 6.861, 2.224], [9.609, 2.0, 8.804], [6.284, 5.163, 0.712], [6.035, 9.396, 8.885], [6.843, 9.623, 2.099], [1.206, 0.785, 8.802], [9.758, 7.054, 3.357], [8.735, 6.017, 1.159], [1.671, 7.147, 10.363], [6.157, 0.199, 4.291], [7.201, 6.948, 3.161], [8.431, 8.094, 8.718], [5.566, 8.565, 4.224], [7.123, 1.323, 8.658], [9.489, 2.846, 4.691], [9.173, 10.45, 8.117], [1.585, 0.194, 2.022], [6.461, 7.629, 0.094], [0.892, 6.644, 5.591], [8.154, 3.441, 0.805], [4.393, 1.012, 9.316], [0.705, 9.504, 10.508], [2.739, 0.017, 6.916], [3.448, 3.906, 3.512], [3.298, 9.963, 3.741], [8.362, 4.693, 3.359], [5.306, 5.993, 4.789], [10.611, 6.311, 8.079], [7.143, 3.944, 5.724], [1.581, 8.591, 7.45], [4.671, 4.309, 7.078], [2.835, 8.934, 1.179], [3.869, 3.626, 9.578], [9.827, 8.53, 6.392], [5.533, 0.509, 6.783], [9.592, 9.936, 2.096], [8.552, 1.327, 6.34], [0.476, 1.492, 6.369], [1.092, 8.768, 3.255], [2.788, 2.01, 0.312], [3.115, 9.235, 9.354], [0.87, 4.53, 4.125], [3.815, 1.511, 2.566], [4.152, 6.262, 10.628], [10.447, 1.565, 0.484], [7.249, 9.133, 6.638], [6.02, 2.884, 3.141], [2.642, 2.616, 7.432], [5.525, 2.316, 0.485]], "Si": [[0.278, 5.186, 5.464], [5.661, 7.01, 3.626], [7.834, 4.953, 0.297], [1.918, 4.096, 2.989], [2.264, 9.578, 2.571], [9.973, 1.472, 5.431], [8.559, 6.201, 2.756], [8.526, 4.16, 4.862], [5.438, 6.564, 0.714], [2.92, 9.347, 7.748], [2.412, 1.567, 1.802], [8.644, 9.055, 7.379], [0.718, 4.962, 8.225], [4.25, 2.184, 10.374], [1.731, 1.285, 7.395], [8.144, 10.401, 1.508], [6.732, 9.625, 3.726], [3.463, 3.889, 7.995], [2.098, 8.701, 10.551], [8.532, 1.181, 7.984], [4.478, 2.627, 3.548]], "Zr": [[10.046, 8.942, 3.907], [4.383, 10.644, 5.285], [2.412, 5.383, 10.607], [10.491, 0.227, 9.927]]}}, "structure_relaxed_by_dft": {"cubic_cell_side_angstrom": 10.812, "positions_angstrom": {"Al": [[5.712, 0.316, 8.482], [7.287, 8.78, 9.967], [0.373, 7.554, 6.942], [6.855, 2.48, 1.598], [5.92, 8.283, 7.393], [5.873, 5.241, 6.243]], "Mg": [[10.407, 1.001, 2.382], [9.748, 3.213, 10.323], [8.417, 6.18, 8.186], [6.447, 1.828, 5.569]], "O": [[6.486, 6.556, 7.306], [0.545, 4.293, 9.672], [9.422, 5.28, 5.619], [1.935, 4.979, 1.658], [1.354, 2.59, 2.542], [2.395, 5.18, 8.252], [8.167, 9.308, 4.29], [8.351, 4.919, 9.588], [8.245, 10.076, 10.707], [0.552, 4.219, 6.773], [4.425, 1.926, 5.016], [4.263, 8.846, 6.902], [10.244, 0.385, 4.303], [7.972, 1.133, 1.912], [4.846, 6.861, 2.224], [9.604, 2.01, 8.8], [6.279, 5.165, 0.719], [6.038, 9.393, 8.871], [6.838, 9.618, 2.091], [1.203, 0.774, 8.803], [9.756, 7.037, 3.368], [8.738, 6.007, 1.152], [1.658, 7.127, 10.327], [6.163, 0.206, 4.289], [7.192, 6.946, 3.14], [8.425, 8.09, 8.702], [5.566, 8.558, 4.225], [7.116, 1.315, 8.674], [9.483, 2.847, 4.693], [9.166, 10.446, 8.104], [1.59, 0.187, 2.018], [6.458, 7.629, 0.095], [0.9, 6.635, 5.597], [8.149, 3.437, 0.805], [4.38, 1.012, 9.305], [0.697, 9.487, 10.512], [2.746, 0.022, 6.914], [3.433, 3.899, 3.528], [3.313, 9.953, 3.723], [8.349, 4.687, 3.356], [5.306, 5.98, 4.785], [10.597, 6.309, 8.072], [7.134, 3.936, 5.725], [1.573, 8.602, 7.433], [4.681, 4.299, 7.072], [2.838, 8.911, 1.169], [3.855, 3.632, 9.566], [9.826, 8.531, 6.381], [5.537, 0.504, 6.781], [9.589, 9.93, 2.098], [8.541, 1.333, 6.342], [0.482, 1.49, 6.364], [1.1, 8.752, 3.255], [2.778, 2.027, 0.311], [3.113, 9.221, 9.349], [0.849, 4.524, 4.12], [3.811, 1.518, 2.562], [4.145, 6.261, 10.612], [10.443, 1.565, 0.497], [7.242, 9.129, 6.619], [6.014, 2.892, 3.136], [2.635, 2.618, 7.431], [5.515, 2.33, 0.482]], "Si": [[0.269, 5.184, 5.461], [5.655, 7.003, 3.622], [7.826, 4.949, 0.291], [1.906, 4.091, 2.994], [2.272, 9.56, 2.561], [9.965, 1.474, 5.434], [8.555, 6.195, 2.75], [8.515, 4.157, 4.859], [5.429, 6.564, 0.714], [2.918, 9.342, 7.742], [2.406, 1.567, 1.799], [8.636, 9.054, 7.363], [0.714, 4.957, 8.212], [4.24, 2.191, 10.36], [1.73, 1.282, 7.398], [8.143, 10.395, 1.504], [6.732, 9.62, 3.721], [3.46, 3.893, 7.979], [2.09, 8.679, 10.537], [8.523, 1.188, 7.987], [4.472, 2.628, 3.553]], "Zr": [[10.049, 8.926, 3.916], [4.387, 10.621, 5.28], [2.408, 5.367, 10.596], [10.476, 0.221, 9.933]]}}, "run_times": ["melt and quench on the learned potential PET-MAD-S 1.6 (with VASP's single points, to correct its pressure), 6 runs (96 to 101 atoms): 2,696 to 6,719 s each on 4 vCPUs (AMD EPYC, Intel Xeon).", "r²SCAN+rVV10 relaxation in VASP, 6 runs (96 to 101 atoms): 297 to 882 s each on 16 vCPUs (AMD EPYC, Intel Xeon).", "r²SCAN response to a field in VASP, 4 runs (96 to 99 atoms): 1,029 to 1,917 s each on 16 vCPUs (AMD EPYC).", "r²SCAN response to a field in VASP (again, by damped steps, as the Born charges had missed their sum rule) (99 atoms): 2,568 s on 16 vCPUs (AMD EPYC).", "r²SCAN+rVV10 force constants in VASP, 4 runs (96 to 99 atoms): 370 to 912 s each on 16 vCPUs (AMD EPYC, Intel Xeon).", "r²SCAN+rVV10 elastic constants in VASP, 6 runs (96 to 101 atoms): 657 to 1,467 s each on 16 vCPUs (AMD EPYC, Intel Xeon).", "HSE06 levels in VASP, 4 runs (96 to 99 atoms): 139 to 175 s each on 16 vCPUs (AMD EPYC).", "r²SCAN optical spectrum in VASP, 4 runs (96 to 99 atoms): 580 to 753 s each on 16 vCPUs (AMD EPYC)."]}